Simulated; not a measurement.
{"material": "amorphous Ge₁₉As₁₇S₃₃Se₃₁", "nominal_atomic_percent": {"As": 17.0, "Ge": 19.0, "S": 33.0, "Se": 31.0}, "how_its_cells_were_made": "A learned potential (a NEP) cooled 6 melts of about 100 atoms (starting temperature 1200 K) at 0.7 K/ps, under 0.3 GPa, and another, PET-MAD, annealed them. VASP, in r²SCAN+rVV10 without spin, then relaxed each glass's atoms and volume at 0 K. The melts were cooled under a load, which was chosen to bring six trial glasses near their measured densities. So fast a quench leaves more disorder than a real glass has, and the composition may really crystallise or unmix.", "cell": "Number 4 of 6. One cell's values scatter about the glass's.", "atoms_in_the_cell": {"As": 18, "Ge": 20, "S": 34, "Se": 32}, "structure": {"method": "A learned potential's quench, last relaxed in r²SCAN+rVV10 by our DFT code.", "cubic_cell_side_angstrom": 14.453, "positions_angstrom": {"As": [[2.01, 11.41, 0.26], [12.97, 11.6, 13.85], [5.33, 9.8, 5.4], [14.38, 6.22, 8.12], [7.88, 0.58, 4.26], [13.39, 3.61, 3.88], [0.58, 7.34, 5.94], [12.17, 7.75, 3.48], [9.45, 0.4, 13.63], [12.14, 10.76, 7.48], [6.2, 3.11, 6.2], [6.05, 1.34, 12.48], [10.83, 6.54, 9.73], [4.78, 1.79, 0.88], [4.59, 0.34, 4.1], [0.79, 13.15, 6.63], [12.16, 1.22, 11.27], [9.25, 12.49, 6.87]], "Ge": [[4.98, 9.34, 8.96], [10.41, 5.21, 2.18], [3.61, 7.13, 1.64], [2.37, 2.93, 12.28], [3.35, 10.94, 11.52], [1.6, 12.38, 3.77], [11.89, 3.29, 8.76], [8.35, 7.43, 0.13], [1.61, 8.33, 9.71], [0.47, 1.85, 9.69], [10.44, 1.79, 2.22], [9.83, 11.1, 10.02], [9.1, 8.72, 11.55], [5.77, 6.37, 7.09], [1.99, 5.2, 3.32], [6.81, 8.81, 2.36], [3.4, 0.01, 10.77], [13.2, 10.64, 2.42], [8.67, 4.62, 8.05], [4.23, 4.76, 13.57]], "S": [[8.84, 9.15, 9.38], [13.91, 2.73, 7.88], [5.38, 10.22, 10.97], [0.56, 12.37, 13.26], [11.03, 7.61, 11.72], [2.7, 0.77, 12.75], [4.18, 5.33, 2.83], [7.03, 6.65, 1.77], [7.44, 7.6, 12.53], [10.83, 2.02, 0.02], [12.04, 11.2, 9.75], [14.41, 13.66, 4.57], [3.85, 11.92, 13.46], [6.38, 13.37, 4.05], [8.8, 12.84, 9.11], [9.19, 3.51, 2.98], [4.67, 7.64, 5.63], [8.85, 5.46, 10.08], [6.25, 0.24, 0.03], [9.4, 10.85, 12.21], [5.47, 2.13, 3.03], [7.9, 6.03, 6.47], [4.55, 4.52, 6.82], [1.4, 6.97, 2.05], [0.43, 3.36, 11.35], [2.76, 12.41, 5.71], [1.46, 5.31, 5.46], [13.89, 0.01, 10.39], [10.07, 6.92, 3.58], [2.29, 3.91, 14.27], [4.1, 4.08, 11.43], [5.6, 14.19, 10.87], [10.84, 1.46, 9.42], [10.7, 4.21, 7.11]], "Se": [[2.7, 1.52, 9.03], [2.45, 12.49, 9.95], [2.03, 6.04, 9.29], [11.59, 12.91, 6.61], [13.75, 8.26, 9.23], [11.1, 13.76, 12.2], [7.53, 9.52, 4.47], [6.07, 3.73, 0.21], [12.69, 4.73, 1.85], [1.06, 3.06, 2.84], [4.46, 9.31, 2.2], [12.68, 6.88, 5.64], [8.5, 9.67, 0.93], [11.52, 10.03, 3.95], [0.02, 10.87, 7.07], [8.37, 1.59, 11.86], [8.81, 0.34, 6.45], [12.8, 12.77, 1.53], [1.82, 9.16, 11.9], [12.37, 1.44, 3.53], [4.69, 1.24, 6.34], [9.41, 14.15, 2.63], [4.21, 7.08, 13.79], [13.23, 9.39, 0.42], [10.07, 5.84, 14.36], [5.64, 7.1, 9.34], [7.22, 2.8, 8.39], [2.79, 9.66, 8.14], [0.91, 10.17, 3.37], [6.3, 10.59, 7.46], [2.66, 13.21, 1.83], [12.27, 4.79, 10.57]]}}, "density": {"method": "The volume that VASP's r²SCAN+rVV10 gave after the learned potential's quench.", "known_error": "It was about 4% under the measured density in 32 chalcogenide glasses and films.", "g_per_cm3": 3.53}, "thermal_conductivity": {"method": "Calculated by the harmonic theory of Allen and Feldman, in r²SCAN+rVV10 without spin, by our plane-wave PAW DFT code. That relaxed the cell's atoms again at its volume, to 0.003 eV/Å, and found its force constants by perturbation theory, at 300 eV and Γ. They were interpolated to 4×4×4 wavevectors, with the long-ranged forces of the Born charges. A mode's diffusivity sums its couplings to the others by the heat flux, and we gave that sum's delta function a Gaussian's standard deviation of 0.49 meV, which is four spacings of the lower half of the modes. The modes have Bose–Einstein statistics, and the structure is frozen at every temperature. Anharmonicity, the long free paths of sound waves, any electrons' heat and a film's interfaces are left out.", "known_error": "It usually reads low, and it failed its check on changes. For about 35 chalcogenide glasses and films at room temperature, it gave a median of about 0.75 of the measured value, and 0.6 to 1.15 for eight in ten. Most bulk selenides read about 0.7, as did Ge₂Sb₂Te₅, the best-measured film, while one laboratory's films and two Te-rich glasses mostly read high. It followed the changes among bulk Ge–Ga–Se glasses, but among like tellurides it did worse than assuming none. Other temperatures are unchecked, and many such glasses soften or crystallise below 600 K.", "at_300_k_w_per_m_k": 0.151, "along_x_y_and_z_at_300_k_w_per_m_k": [0.17, 0.128, 0.156], "by_temperature_w_per_m_k": {"100 K": 0.13, "150 K": 0.141, "200 K": 0.147, "250 K": 0.15, "300 K": 0.151, "400 K": 0.153, "500 K": 0.154, "600 K": 0.155}}, "dielectric_response": {"method": "Perturbation theory in r²SCAN+rVV10 by our DFT code, on one shifted k-point, with the ions' part from the harmonic modes at Γ. One soft mode can dominate that part in a cell.", "known_error": "These weren't checked against measurements, and defect levels in a quenched cell's gap can inflate them. In 99 chalcogenide cells the electronic constant was a median 6% above that of a method in VASP, and the static one 9%.", "electronic_dielectric_constant": 5.57, "static_dielectric_constant": 7.37, "mean_born_charges_e": {"As": 1.68, "Ge": 2.51, "S": -1.36, "Se": -1.07}}, "run_times": ["r²SCAN+rVV10 relaxation, perturbation theory with a field and Allen–Feldman sums in our DFT code (104 atoms): 953 s on 16 vCPUs (AMD EPYC)."]}